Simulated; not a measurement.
{"material": "amorphous SiO₂/largely crystalline HfO₂ with an oxide layer of 75% Mg and 25% Pr", "family": "dipole layers between amorphous silica and largely crystalline hafnia", "design": {"dopant": "Mg", "codopant": "Pr", "share": 25}, "added_cations_1e14_per_cm2": {"Mg": 5.44, "Pr": 1.81}, "method": "Learned potentials made this structure. NEP89 quenched the two films, and PET-MAD relaxed them, and then, with every mass set to 25 u, melted the middle of the stack at 5000 K, held it at 3200 K for 4.5 ps, cooled it to 1400 K in 9 ps and then to 100 K, and relaxed it. r²SCAN in our DFT code at 500 eV (PAW, Γ point, dipole correction) then relaxed it for up to 12 steps, towards 0.12 eV/Å. Atoms tagged 0 stayed where the potentials put them, and those tagged 2 moved as one body. The undoped stacks' and crystalline oxides' values were calculated beforehand in our DFT code, with the same PAW files. A threshold shift is the vacuum step of a blank, which is the same stack with a layer of HfO₂, less this stack's. The learned potential is poor for open 4f shells, so it melted La in place of Pr, and only the DFT relaxation tells the two apart. There Pr is trivalent, with its 4f electrons held in the core, so their levels are left out of the gap.", "check_against_measurements": "This method missed its check: for six elements, differences between mean shifts were 0.32 V off, where 0.25 was allowed and predicting no change gives 0.44. That supports a large change's direction, and not its size. The other quantities are unchecked. No measured shift was compared for Pr.", "limits": "There is no silicon channel, gate metal or fixed charge, and the layer was put at the interface by hand. The potentials have no explicit long-range electrostatics. PET-MAD's energies favour large dipoles more than r²SCAN's do, so it probably exaggerates differences between layers. The slab's free faces can set its gap. The melt's height is fixed by an assumed volume for each oxide, which the added thickness mostly repeats.", "note": "This is one small glass. Its step scatters from glass to glass by 0.6 to 1.2 V, depending on the layer, so only the mean of many is a prediction. A state's shares are as our DFT code divides it among the atoms, and another division would give other shares.", "caution": "Some of these results are doubtful; see the notes after them.", "zero_of_the_shifts": "The blank only adds HfO₂ to HfO₂, which should shift nothing, yet its vacuum step lies 0.26 ± 0.05 V from that of the stack with no layer, for an unknown cause. So the zero of these shifts is unsure by about that much, and those from the blank were mostly more negative than the measured ones.", "threshold_shift_of_all_cells_V": {"mean": -0.412, "standard_error": 0.072, "cells": 128, "mean_from_the_stack_with_no_layer": -0.147}, "r2SCAN": {"vacuum_step_hafnia_less_silica_eV": -1.999, "slab_gap_eV": 3.737, "highest_filled_state_shares": {"Si": 0.03, "O": 0.95, "Hf": 0.0, "Pr": 0.0, "Mg": 0.01}, "lowest_empty_state_shares": {"Si": 0.0, "O": 0.39, "Hf": 0.61, "Pr": 0.0, "Mg": 0.0}, "threshold_shift_V": 0.167, "largest_force_left_eV_per_angstrom": 0.119, "dopants": {"Mg": {"effective_coordination_number": 4.46, "oxygen_bond_angstrom": 2.022, "share_of_its_oxygens_on_Si": 0.83, "share_of_its_oxygens_on_Hf": 0.3}, "Pr": {"effective_coordination_number": 6.71, "oxygen_bond_angstrom": 2.534, "share_of_its_oxygens_on_Si": 0.5, "share_of_its_oxygens_on_Hf": 0.57}}, "Si_O_Si_bridges": 41, "oxygens_on_one_Si": 15, "O_O_bonds": 0}, "structure_from_the_learned_potentials": {"cell_angstrom": [10.5, 10.5, 28.0], "elements": "Si O O O O Si O Si O O O O O O O O Si O O O O Si Si O Si Si Si Si O O O O O O O O O Si O O O Si Si O O O Si O Si Si Si Si O O Si O O O O O O O Si Si O O Si Si O Si O O Hf O O O Hf O O Hf O Hf Hf Hf O O O Hf Hf Hf O O O O O O O O O O O Hf O Hf Hf O O O Hf Hf O Hf O Hf O O O O O Hf Hf O O O O O Hf O O O O Hf Hf O Hf O O O O O O O Hf Hf Pr O Pr Mg O O Mg Mg O Mg Mg O O Mg O O O", "tags": "11111001100110100000000001110111011111111100100110011011011010110000000121211111112121121212121212212222112111111121222221222111221221112222122211111111111111111", "positions_angstrom": [[2.404, 9.766, 11.043], [6.163, 3.678, 11.258], [7.749, 9.21, 15.286], [2.332, 8.184, 10.526], [4.072, 10.164, 10.384], [8.188, 0.898, 6.693], [1.486, 5.811, 5.044], [7.002, 7.872, 14.677], [7.421, 7.334, 13.166], [5.612, 6.841, 7.04], [10.018, 4.666, 8.303], [8.177, 3.314, 9.668], [10.405, 7.43, 11.355], [2.063, 1.444, 7.664], [8.996, 9.178, 10.121], [3.98, 1.221, 5.715], [5.26, 0.381, 6.286], [0.76, 6.857, 7.359], [5.217, 0.581, 7.886], [10.128, 4.132, 5.797], [8.543, 2.496, 7.019], [6.962, 6.324, 7.839], [1.515, 7.2, 5.953], [6.756, 0.891, 5.881], [4.861, 9.972, 8.994], [1.404, 6.94, 10.875], [9.348, 2.356, 10.38], [7.865, 0.46, 12.558], [9.312, 0.175, 5.718], [4.438, 7.284, 12.203], [8.089, 5.444, 11.386], [1.984, 6.047, 12.147], [3.102, 7.544, 6.167], [0.787, 9.767, 11.829], [5.464, 8.36, 14.694], [3.118, 9.864, 12.549], [6.314, 9.42, 9.636], [0.952, 2.344, 14.735], [1.794, 0.15, 9.816], [10.207, 1.539, 9.208], [6.616, 5.454, 9.199], [5.654, 3.872, 12.787], [1.259, 4.335, 5.757], [4.125, 8.691, 8.301], [1.393, 5.847, 9.677], [7.865, 5.227, 6.973], [2.407, 1.551, 6.033], [9.474, 5.648, 13.658], [7.971, 5.796, 12.972], [0.943, 5.465, 8.18], [9.067, 4.085, 7.052], [7.812, 9.166, 9.014], [6.334, 10.391, 12.552], [0.387, 9.993, 7.583], [9.893, 9.012, 11.472], [8.908, 9.637, 12.648], [1.448, 0.438, 5.338], [8.413, 1.307, 11.289], [6.585, 4.43, 17.169], [7.754, 7.709, 8.272], [10.246, 3.27, 11.284], [8.077, 10.421, 8.038], [7.271, 4.474, 10.339], [3.554, 6.152, 12.818], [0.643, 8.482, 5.4], [5.111, 9.277, 5.961], [0.287, 9.986, 5.96], [4.492, 8.036, 6.845], [2.027, 2.975, 5.3], [0.948, 0.635, 8.584], [1.867, 4.512, 7.26], [2.48, 2.41, 15.499], [8.677, 9.613, 21.418], [6.182, 6.097, 19.095], [4.796, 9.606, 22.904], [6.364, 2.568, 18.995], [10.216, 0.685, 18.684], [9.416, 2.575, 18.978], [7.7, 6.602, 15.476], [2.456, 5.869, 17.688], [0.941, 9.268, 18.388], [5.024, 7.841, 18.843], [0.842, 0.852, 22.515], [2.659, 9.809, 17.432], [7.562, 0.864, 21.135], [8.856, 6.128, 19.305], [0.947, 6.223, 19.023], [6.093, 0.859, 22.528], [7.556, 6.124, 17.535], [3.434, 6.097, 21.424], [2.879, 9.524, 15.469], [1.987, 9.599, 22.942], [3.681, 6.118, 19.325], [4.796, 6.101, 22.906], [3.863, 4.393, 17.249], [1.988, 6.096, 22.942], [0.612, 0.815, 14.364], [7.241, 6.113, 22.956], [1.991, 2.598, 22.942], [1.414, 3.998, 17.974], [4.846, 4.357, 20.94], [0.844, 7.85, 22.519], [4.842, 0.854, 20.943], [0.843, 4.349, 22.518], [2.774, 2.603, 17.476], [4.022, 0.888, 17.229], [4.799, 2.609, 22.897], [6.557, 0.678, 16.911], [7.649, 9.545, 17.443], [10.236, 7.8, 18.887], [9.211, 4.921, 17.086], [5.323, 0.911, 18.827], [1.146, 6.458, 16.289], [10.169, 4.495, 18.778], [10.089, 0.864, 20.931], [3.786, 2.597, 19.272], [10.093, 7.858, 20.935], [4.846, 7.849, 20.946], [10.046, 9.613, 22.889], [6.093, 4.359, 22.53], [8.679, 6.113, 21.424], [3.717, 9.586, 19.215], [7.564, 7.861, 21.138], [7.242, 2.61, 22.95], [7.239, 9.61, 22.947], [8.95, 9.573, 19.245], [5.288, 4.269, 18.8], [6.85, 4.716, 13.547], [2.315, 0.849, 21.127], [10.047, 6.107, 22.897], [9.224, 0.414, 16.986], [8.677, 2.614, 21.419], [3.432, 9.6, 21.425], [6.283, 9.638, 19.036], [9.966, 6.882, 15.387], [6.411, 7.873, 17.32], [10.091, 4.361, 20.934], [2.32, 7.848, 21.134], [7.564, 4.366, 21.14], [2.316, 4.349, 21.129], [1.498, 1.096, 17.904], [10.05, 2.609, 22.891], [6.095, 7.856, 22.533], [3.432, 2.601, 21.42], [5.435, 0.401, 14.726], [3.331, 6.058, 14.427], [8.154, 2.72, 16.344], [4.971, 9.106, 11.871], [3.536, 7.726, 17.322], [9.14, 7.786, 17.202], [3.733, 7.748, 15.302], [0.34, 4.545, 12.51], [4.192, 4.635, 12.589], [9.438, 10.249, 14.728], [1.622, 9.746, 13.858], [10.239, 2.872, 15.651], [5.137, 2.695, 13.789], [3.283, 3.746, 14.205], [7.98, 1.15, 14.05], [1.415, 3.431, 13.612], [0.062, 8.53, 14.625]]}, "structure_after_r2SCAN": {"cell_angstrom": [10.5, 10.5, 28.0], "elements": "Si O O O O Si O Si O O O O O O O O Si O O O O Si Si O Si Si Si Si O O O O O O O O O Si O O O Si Si O O O Si O Si Si Si Si O O Si O O O O O O O Si Si O O Si Si O Si O O Hf O O O Hf O O Hf O Hf Hf Hf O O O Hf Hf Hf O O O O O O O O O O O Hf O Hf Hf O O O Hf Hf O Hf O Hf O O O O O Hf Hf O O O O O Hf O O O O Hf Hf O Hf O O O O O O O Hf Hf Pr O Pr Mg O O Mg Mg O Mg Mg O O Mg O O O", "tags": "11111001100110100000000001110111011111111100100110011011011010110000000121211111112121121212121212212222112111111121222221222111221221112222122211111111111111111", "positions_angstrom": [[2.464, 9.774, 11.014], [6.159, 3.556, 11.103], [7.936, 9.035, 15.064], [2.39, 8.176, 10.528], [4.098, 10.171, 10.384], [8.188, 0.898, 6.693], [1.486, 5.811, 5.044], [7.051, 7.837, 14.417], [7.434, 7.308, 12.892], [5.612, 6.841, 7.04], [10.018, 4.666, 8.303], [8.192, 3.266, 9.562], [10.428, 7.424, 11.304], [2.063, 1.444, 7.664], [9.034, 9.172, 10.071], [3.98, 1.221, 5.715], [5.26, 0.381, 6.286], [0.76, 6.857, 7.359], [5.217, 0.581, 7.886], [10.128, 4.132, 5.797], [8.543, 2.496, 7.019], [6.962, 6.324, 7.839], [1.515, 7.2, 5.953], [6.756, 0.891, 5.881], [4.861, 9.972, 8.994], [1.431, 6.946, 10.848], [9.323, 2.315, 10.335], [7.881, 0.478, 12.532], [9.312, 0.175, 5.718], [4.43, 7.27, 12.173], [8.089, 5.373, 11.225], [1.99, 6.042, 12.126], [3.102, 7.544, 6.167], [0.838, 9.726, 11.775], [5.54, 8.407, 14.473], [3.199, 9.922, 12.534], [6.317, 9.401, 9.651], [1.078, 2.204, 14.61], [1.825, 0.146, 9.798], [10.204, 1.515, 9.185], [6.561, 5.414, 9.144], [5.632, 3.807, 12.608], [1.259, 4.335, 5.757], [4.125, 8.691, 8.301], [1.425, 5.839, 9.669], [7.865, 5.227, 6.973], [2.407, 1.551, 6.033], [9.468, 5.568, 13.455], [7.955, 5.742, 12.796], [0.943, 5.465, 8.18], [9.067, 4.085, 7.052], [7.82, 9.164, 9.003], [6.348, 10.431, 12.569], [0.387, 9.993, 7.583], [9.922, 9.003, 11.42], [8.935, 9.648, 12.574], [1.448, 0.438, 5.338], [8.353, 1.277, 11.202], [6.622, 4.196, 16.837], [7.754, 7.709, 8.272], [10.219, 3.191, 11.276], [8.077, 10.421, 8.038], [7.254, 4.399, 10.218], [3.585, 6.068, 12.696], [0.643, 8.482, 5.4], [5.111, 9.277, 5.961], [0.287, 9.986, 5.96], [4.492, 8.036, 6.845], [2.027, 2.975, 5.3], [0.948, 0.635, 8.584], [1.867, 4.512, 7.26], [2.7, 2.096, 15.203], [8.764, 9.39, 21.105], [6.244, 5.88, 18.764], [4.883, 9.383, 22.592], [6.428, 2.391, 18.727], [10.254, 0.486, 18.395], [9.451, 2.364, 18.71], [7.668, 6.477, 15.155], [2.499, 5.667, 17.373], [0.949, 9.043, 18.045], [5.099, 7.626, 18.541], [0.929, 0.629, 22.202], [2.695, 9.587, 17.233], [7.649, 0.641, 20.822], [8.905, 5.903, 18.989], [0.995, 6.035, 18.698], [6.181, 0.636, 22.216], [7.582, 5.902, 17.185], [3.521, 5.874, 21.111], [2.957, 9.382, 15.243], [2.074, 9.376, 22.63], [3.756, 5.866, 19.0], [4.883, 5.878, 22.593], [3.884, 4.169, 16.869], [2.076, 5.874, 22.63], [0.687, 0.73, 14.121], [7.328, 5.89, 22.644], [2.078, 2.375, 22.629], [1.518, 3.81, 17.8], [4.933, 4.134, 20.628], [0.931, 7.627, 22.207], [4.929, 0.631, 20.63], [0.93, 4.126, 22.206], [2.788, 2.39, 17.214], [4.059, 0.664, 16.954], [4.886, 2.386, 22.585], [6.583, 0.518, 16.646], [7.668, 9.377, 17.138], [10.258, 7.576, 18.582], [9.237, 4.717, 16.751], [5.413, 0.729, 18.511], [1.158, 6.244, 15.994], [10.202, 4.276, 18.434], [10.176, 0.641, 20.618], [3.864, 2.39, 18.945], [10.181, 7.635, 20.623], [4.934, 7.626, 20.633], [10.134, 9.39, 22.576], [6.18, 4.136, 22.218], [8.766, 5.89, 21.111], [3.765, 9.356, 18.946], [7.651, 7.638, 20.826], [7.329, 2.387, 22.638], [7.326, 9.388, 22.635], [8.998, 9.369, 18.946], [5.332, 4.067, 18.455], [6.8, 4.692, 13.351], [2.402, 0.626, 20.814], [10.135, 5.884, 22.584], [9.268, 0.227, 16.701], [8.764, 2.391, 21.107], [3.519, 9.377, 21.113], [6.325, 9.432, 18.752], [9.999, 6.787, 15.134], [6.444, 7.683, 17.019], [10.178, 4.138, 20.622], [2.407, 7.625, 20.821], [7.651, 4.143, 20.827], [2.403, 4.126, 20.816], [1.583, 0.872, 17.741], [10.137, 2.386, 22.578], [6.182, 7.634, 22.22], [3.519, 2.378, 21.108], [4.853, 0.379, 14.472], [3.462, 5.895, 14.321], [8.222, 2.446, 16.03], [5.135, 9.042, 11.764], [3.582, 7.536, 17.053], [9.157, 7.566, 16.918], [3.894, 7.626, 15.073], [0.39, 4.481, 12.424], [4.181, 4.571, 12.36], [9.53, 10.172, 14.572], [1.637, 9.611, 13.718], [10.532, 2.608, 15.756], [5.121, 2.67, 13.651], [3.364, 3.771, 14.185], [8.188, 1.208, 13.964], [1.455, 3.451, 13.628], [0.162, 8.434, 14.436]]}, "notes_on_the_results": {"known_limit": "Where our DFT code holds a lanthanide's 4f shell in the core, it uses pslibrary's PAW files with an added f projector. That projector was set by agreement with VASP, so a repeat in VASP isn't wholly independent. "}, "run_times": ["melt and quench of 2 cells with the learned potential PET-MAD, 64 runs (161 atoms): 2,188 to 4,863 s each on 4 vCPUs (AMD EPYC, Intel Xeon).", "r²SCAN relaxation in our DFT code, 128 runs (161 atoms): 121 to 919 s each on 16 vCPUs (AMD EPYC, Intel Xeon).", "HSE06 single point in our DFT code, 4 runs (161 atoms): 596 to 662 s each on 16 vCPUs (AMD EPYC)."]}